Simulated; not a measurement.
{"formula": "NbCo9Al2", "space_group": "P4/mmm", "property": "relaxed structure and formation energy", "method": {"name": "r²SCAN", "program": "dft", "known_error": "On magnetic metals in our tests, it missed measured formation enthalpies by 0.08 eV per atom and volumes by 2% on average. Its competing phases and elements may have used any of our builds. Put on one zero, their energies agreed within 0.13 meV per atom in nine of ten, but about one magnetic run in fifty ended in another state."}, "notes": ["A learned potential took the relaxation's first steps, and DFT finished it. No distortion of lower symmetry was looked for, except any that an order of spins or orbitals brings, so the crystal may be unstable against one.", "The hull is built from a list of measured and predicted phases of these elements, in the same method. Most of those were relaxed by a learned potential and then loosely by DFT, which in a few left the potential's cell as it was.", "In our tests the cohesive energies of 22 transition metals missed by 0.4 eV per atom on average, and a compound carries its elements' errors in proportion.", "The states at the Fermi level are averaged over about 0.1 eV.", "A label such as Co1 counts that element's sites, in the structure's order.", "The formation energy is relative to bcc Nb, ferromagnetic fcc Co (lower in r²SCAN than its usual form) and fcc Al.", "Our list of phases has no other structure of this formula, so none was compared.", "r²SCAN puts the magnetic metals Cr, Fe and Co too low in energy beside many of their compounds, so one that has been made can seem unstable, most of all where that element is among its competing phases. In our tests, the formation energies of CoSb, Co₂P, Zr₂Co, HfCo₂, FeGe, FeSi and Cr₃Si lay about 0.1 to 0.2 eV per atom above measured ones, but those of Pt's alloys with Cr or Fe (CrPt₃, FePt, FePt₃ and Fe₃Pt) lay about as far below.", "r²SCAN can give a metal moments that are too large, or that the real one lacks, and can choose the wrong order."], "caution": "Some of these results are doubtful; see the notes after them.", "structure": {"cell": {"a": 4.011, "c": 8.791}, "sites": [["Nb", "1a", 0, 0, 0], ["Co", "1c", 0.5, 0.5, 0], ["Co", "2e", 0, 0.5, 0.5], ["Co", "2h", 0.5, 0.5, 0.338], ["Co", "4i", 0, 0.5, 0.178], ["Al", "2g", 0, 0, 0.3402]], "relaxed_in": "r²SCAN", "before_relaxation": {"source": "a guess, made by putting other elements into another crystal's structure, and relaxing or resizing it with learned potentials", "space_group": "P4/mmm", "cell": {"a": 3.617, "c": 10.671}, "sites": [["Nb", "1a", 0, 0, 0], ["Co", "1c", 0.5, 0.5, 0], ["Co", "2e", 0, 0.5, 0.5], ["Co", "2h", 0.5, 0.5, 0.3336], ["Co", "4i", 0, 0.5, 0.1724], ["Al", "2g", 0, 0, 0.3353]]}}, "values": {"formation_energy_eV_per_atom": -0.153, "energy_above_hull_meV_per_atom": 89, "cohesive_energy_eV_per_atom": 4.83, "band_gap_eV": 0.0, "states_at_fermi_level_per_eV_per_atom": 0.61, "unenhanced_sommerfeld_coefficient_mJ_per_K2_per_mol_of_atoms": 1.43, "density_g_per_cm3": 7.95, "volume_Å3_per_atom": 11.78, "magnetic_order": "ferromagnetic", "kind_of_order_is_decided_in_this_method": true, "net_moment_μB_per_formula_unit": 13.89, "dimensions_of_bonding": 3, "is_polar": false, "nearest_neighbours_Å": {"Co–Al": 2.45, "Co–Co": 2.45, "Nb–Co": 2.54}, "neighbours": {"Nb": "12 Co (8 at 2.54 and 4 at 2.84 Å) and 2 Al at 2.99 Å", "Co1": "8 Co at 2.54 Å and 4 Nb at 2.84 Å", "Co2": "4 Al at 2.45 Å and 10 Co (4 at 2.46, 2 at 2.83 and 4 at 2.84 Å)", "Co3": "9 Co (4 at 2.45, 4 at 2.46 and 1 at 2.85 Å) and 4 Al at 2.84 Å", "Co4": "9 Co at 2.45 to 2.84 Å, 2 Al at 2.46 Å and 2 Nb at 2.54 Å", "Al": "12 Co (4 at 2.45, 4 at 2.46 and 4 at 2.84 Å), 1 Al at 2.81 Å and 1 Nb at 2.99 Å"}, "lowest_mixture_of_other_formulas": [{"formula": "Co", "share_of_atoms": 0.5}, {"formula": "Co2NbAl", "space_group": "Fm-3m", "share_of_atoms": 0.333, "formation_energy_eV_per_atom": -0.458, "structure_is_from": "the Materials Project"}, {"formula": "CoAl", "space_group": "Pm-3m", "share_of_atoms": 0.167, "formation_energy_eV_per_atom": -0.537, "structure_is_from": "the Materials Project"}], "energy_above_that_mixture_meV_per_atom": 89}, "notes_on_the_results": {"notes": ["The crystal's relaxation moved far from the starting structure."]}, "run_times": {"relaxation_and_ground_state": ["The learned potential PET-OMat, first guess at the structure, which DFT may not use (12 atoms): 11 s on 4 vCPUs (AMD EPYC).", "r²SCAN single point, 2 runs (12 atoms, spin-polarised): 75 s (100 k-points) and 2.0 min (324 k-points, light settings) on 4 vCPUs (Intel Xeon).", "r²SCAN relaxation, 7 runs (spin-polarised): from 14 s (12 atoms, 294 k-points, 7 steps) to 2.0 min (24 atoms, 160 k-points, 7 steps) on 16 vCPUs, summing to 6.0 min.", "r²SCAN single point, 19 runs (12 atoms, light settings): from 12 s (294 k-points) to 1.8 min (294 k-points, spin-polarised) on 4 vCPUs (Intel Xeon), summing to 11 min.", "r²SCAN single point, 14 runs (spin-polarised): from 11 s (24 atoms, 196 k-points, light settings) to 82 s (24 atoms, 150 k-points, light settings) on 16 vCPUs, summing to 8.1 min.", "r²SCAN single point with band energies (12 atoms, 576 k-points, bands at 160 k-points, spin-polarised): 17 s on 16 vCPUs (AMD EPYC).", "Together these used 4.8 vCPU-hours."]}}